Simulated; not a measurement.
{"step": "H in the O vacancy → the vacancy + H on a nearby anion, in a cell of charge +1", "site": "a vacancy of O", "place": "6.3 Å into the amorphous In₃GaZn₂O₈ from interface 2, amorphous In₃GaZn₂O₈ over amorphous HfO₂", "stack": "amorphous HfO₂ on amorphous In₃GaZn₂O₈", "series": ["the reactions of one O vacancy (at O122, a vacancy of O) in a stack of amorphous HfO₂ on amorphous In₃GaZn₂O₈, by the reagent", "the step H in the O vacancy → the vacancy + H on a nearby anion, in a cell of charge +1, at the O vacancy of amorphous In₃GaZn₂O₈ in a stack of amorphous HfO₂ on amorphous In₃GaZn₂O₈, by its depth at interface 2, amorphous In₃GaZn₂O₈ over amorphous HfO₂", "H in the O vacancy → the vacancy + H on a nearby anion, in a cell of charge +1, at the vacancy that O122 leaves in a stack of amorphous HfO₂ on amorphous InGa₃Zn₂O₈, and in stacks made from the same glass, by the channel's share of In among In and Ga"], "model": "The clean cell has 260 atoms and is 11.0 × 11.0 Å in the plane. It repeats 14 Å of amorphous In₃GaZn₂O₈ and 12 Å of amorphous HfO₂, with no vacuum. The periodic stack has 14 Å of amorphous In₃GaZn₂O₈ and 12 Å of amorphous HfO₂, with two abrupt interfaces and no hydrogen. Both glasses were melted and quenched together, with walls to keep their cations from mixing, on the learned potential NEP89, and then annealed on the learned potential PET-MAD, while a restraint kept the layers from polarising along the normal. This one was chosen from 8 that r²SCAN relaxed, by their energies, gaps, built-in fields and odd coordinations. It was quenched as InGaZnO₄, and In then replaced half of the Ga, evenly in depth and on the sites with more neighbours. r²SCAN aged it by keeping whichever of 812 local disturbances lowered it, and relaxed its atoms and its period at a fixed area. The glass rearranged on that replacement, with atoms moving by up to 2.3 Å, so a site may have other neighbours than in the InGaZnO₄ stack. The disorder of so small a cell leaves a built-in field of about 0.4 V/nm in the amorphous In₃GaZn₂O₈, in r²SCAN. It is one model of many possible local structures.", "method": "Plane-wave PAW DFT in our DFT code, with waves that fade out about a cutoff of 510 eV and end at 561, the one k-point (¼, ¼, ¼) and 0.01 eV of Gaussian smearing. A model of springs sketched routes for this step, with its possible partners and the sides from which they meet. A learned potential followed those, and proposed 4 routes. The meta-GGA r²SCAN took a single point at each one's top, and relaxed the ends of each, with all atoms free in a fixed lattice. It ran a climbing-image nudged elastic band of five inner images on 2 of them, and the one with about the lowest top is given, with a preference for the named bonds and for low ends. The screened hybrid HSE06 then relaxed that route's ends and band again. The values in the double range-separated hybrid HISS are single points on HSE06's structures. A charge's periodic images are removed by this study's own solution of Komsa and Pasquarello's model for layered dielectrics. A band edge is the bulk's in the same functional, lined up by the potential in its layer. Every functional's start, top and end were solved with a search for lower electronic states. This is one step at one site of one model, and another mechanism can be lower. The energies have no vibrations, tunnelling or temperature.", "known_errors": "Against 10 measured activation energies of H₂'s reaction with dangling bonds and of the H's loss, with zero-point terms, HSE06 was 0.35 eV off on average (16% of their size). That missed our marks, but beat predicting no change between like cases. The others' mean misses were: HISS 0.36 eV (17%), r²SCAN 0.39 eV (18%). At the Si and Ge of a channel, its barriers counted from H₂ in the gas were on average 0.33 eV too low (21%), and its energies to free an H atom 0.48 eV too high (18%). Some of the measured barriers count from H₂ dissolved in the oxide, which could move that first error by 0.1 eV (6%) either way. Those are all in Si, SiGe, SiC or SiO₂, and no other material's, passivant's or step's energy was checked. In 162 cases drawn at random, a wider search from another seed found a top over 0.1 eV lower in r²SCAN for 11, by up to 1.05 eV (65% of its barrier). In 124 cases, VASP's r²SCAN barrier on the same structures differed by 0.01 eV on average (0.9%).", "notes": ["In HSE06 an atom over 5 Å away moves by over 0.4 Å between the ends, so the energies may include a change in the stack itself.", "In r²SCAN another route's end, with the products placed otherwise, lies 0.07 eV under this one's, so the barrier from there is that much higher.", "The two paths differ in whether Ga17–O245, In27–O207, In27–O240 and Zn49–O99 change, so some of the functionals' spread may come from that."], "conventions": "The reaction energy is the end's less the start's. Each is this route's own local minimum, with the reactants or the products side by side, and their lowest form can lie well under it. Atoms keep their numbers in the clean stack, but for added ones and the site's own H, which follow those, and z runs across the layers. Each near atom is given in one periodic image, so a bond may cross the cell's edge. An IAO charge is an atom's charge in our DFT code's intrinsic atomic orbitals. This thin cell's gap is wider than the bulk's, so it can hold a carrier on atoms that it would leave in a thick layer.", "bonds_in_HSE06": {"broken": ["Ga16–H261", "Ga17–O245", "In27–O207", "Zn54–O234"], "formed": ["In1–Ga17", "Ga16–Ga17", "In27–O240", "Zn49–O99", "Zn54–O96", "O245–H261"]}, "barrier_eV": {"HSE06": 1.41, "HISS": 1.74, "r²SCAN": 1.31}, "reverse_barrier_eV": {"HSE06": 1.31, "HISS": 1.37, "r²SCAN": 1.2}, "reaction_energy_eV": {"HSE06": 0.1, "HISS": 0.37, "r²SCAN": 0.11}, "agreement_of_the_functionals": {"spread_of_the_barrier": "0.43 eV, or 30% of HSE06's barrier", "all_give_the_reaction_energy_one_sign": true}, "paths": {"HSE06": {"distance_along_it_angstrom": [0.0, 0.97, 2.05, 2.86, 3.91, 4.75, 5.78], "uncorrected_energy_eV": [0.0, 0.13, 1.4, 0.55, 0.28, 0.15, 0.09], "lengths_angstrom": {"In1–Ga17": [3.59, 3.46, 3.43, 3.34, 3.29, 3.13, 3.02], "Ga16–Ga17": [3.12, 3.17, 3.04, 2.82, 2.61, 2.61, 2.64], "Ga16–H261": [1.66, 1.61, 1.83, 2.37, 2.75, 3.08, 3.16], "Ga17–O245": [1.89, 1.93, 2.03, 2.21, 2.34, 2.31, 2.3], "Ga17–H261": [1.98, 2.01, 2.01, 2.28, 2.54, 2.71, 2.71], "In27–O207": [2.27, 2.25, 2.24, 2.23, 2.27, 2.49, 3.01], "In27–O240": [2.63, 2.67, 2.72, 2.75, 2.72, 2.45, 2.2], "Zn49–O99": [2.96, 3.05, 3.07, 3.09, 3.11, 3.03, 2.17], "Zn54–O96": [3.08, 3.07, 3.0, 2.8, 2.37, 2.09, 2.04], "Zn54–O234": [2.04, 2.05, 2.05, 2.07, 2.26, 2.62, 2.75], "O245–H261": [2.71, 2.56, 1.36, 0.97, 0.97, 0.98, 0.99]}}, "r²SCAN": {"distance_along_it_angstrom": [0.0, 1.08, 2.14, 2.78, 3.67, 4.51, 5.23], "uncorrected_energy_eV": [0.0, 0.12, 1.3, 0.65, 0.35, 0.19, 0.1], "lengths_angstrom": {"In1–Ga17": [3.58, 3.44, 3.43, 3.38, 3.3, 3.21, 3.01], "Ga16–Ga17": [3.11, 3.17, 3.04, 2.92, 2.64, 2.58, 2.62], "Ga16–H261": [1.66, 1.6, 1.83, 2.3, 2.65, 2.96, 3.17], "Ga17–H261": [1.96, 2.01, 2.03, 2.25, 2.5, 2.66, 2.7], "Zn54–O96": [3.03, 3.02, 2.95, 2.81, 2.39, 2.13, 2.05], "Zn54–O234": [2.04, 2.05, 2.06, 2.07, 2.23, 2.51, 2.7], "O245–H261": [2.72, 2.56, 1.36, 0.99, 0.97, 0.98, 0.99]}}}, "hydrogen's_vibrations_in_r²SCAN": {"moving_atoms_with_all_others_held": ["H261"], "harmonic_modes_per_cm": {"start": [705, 839, 1480], "top": ["1291i", 1042, 1169], "end": [886, 1186, 3066]}, "zero_point_energy_to_add_eV": {"barrier": {"H": -0.05, "D": -0.036}, "reverse_barrier": {"H": -0.182, "D": -0.128}, "reaction_energy": {"H": 0.131, "D": 0.093}}}, "rates": {"about": "Estimates as (kT/h) exp(−barrier/kT), with any zero-point term above, and with no entropy or tunnelling. They are for atoms that already lie as at that end, so the supply of a reactant isn't in them. A barrier under 0.15 eV has none, nor has a path with no top between its ends, or an end that is held or that lies over a dip. The isotope ratio is from the harmonic partition functions of the modes above. An error of 0.1 eV is a factor of 18 at 125 °C, and of 6 at 400 °C.", "forward at 125 °C": {"log10_per_second": {"HSE06": -4.3, "HISS": -8.5, "r²SCAN": -3.0}, "spread_in_decades": 5.5, "rate_over_that_with_D_for_every_moving_H": 1.7}, "forward at 400 °C": {"log10_per_second": {"HSE06": 3.0, "HISS": 0.5, "r²SCAN": 3.7}, "spread_in_decades": 3.2, "rate_over_that_with_D_for_every_moving_H": 1.5}, "reverse at 125 °C": {"log10_per_second": {"HSE06": -1.4, "HISS": -2.1, "r²SCAN": 0.0}, "spread_in_decades": 2.1, "rate_over_that_with_D_for_every_moving_H": 4.8}, "reverse at 400 °C": {"log10_per_second": {"HSE06": 4.7, "HISS": 4.3, "r²SCAN": 5.5}, "spread_in_decades": 1.2, "rate_over_that_with_D_for_every_moving_H": 2.6}}, "electrons_in_HSE06": {"gap of amorphous In₃GaZn₂O₈, eV": 2.26, "start": {"iao_charges": {"H261": -0.19, "Ga17": 0.96, "Ga16": 0.94, "In1": 1.2, "O245": -0.99}}, "top": {"iao_charges": {"H261": 0.13, "Ga17": 0.96, "Ga16": 0.67, "In1": 1.19, "O245": -0.93}, "localised orbitals over the valence edge of amorphous In₃GaZn₂O₈": [{"eV": 1.1, "spin": "both", "filling": 1.0, "largest_shares": {"H261": 0.22, "O245": 0.2, "Ga16": 0.16, "O123": 0.06}}]}, "end": {"iao_charges": {"H261": 0.36, "Ga17": 0.66, "Ga16": 0.79, "In1": 1.09, "O245": -0.86}, "localised orbitals over the valence edge of amorphous In₃GaZn₂O₈": [{"eV": 0.76, "spin": "both", "filling": 1.0, "largest_shares": {"Ga16": 0.18, "Ga17": 0.18, "O121": 0.08, "In1": 0.07}}]}}, "ends_in_HSE06": {"start": [{"atom": "H261", "bonds_angstrom": {"Ga16": 1.659}}, {"atom": "Ga17", "bonds_angstrom": {"O65": 1.856, "O236": 1.864, "O245": 1.894, "O121": 1.946}, "bond_angles_degrees": [88.1, 88.7, 93.0, 93.0, 124.8, 173.9]}, {"atom": "Ga16", "bonds_angstrom": {"H261": 1.659, "O260": 1.833, "O123": 1.834, "O118": 1.87}, "bond_angles_degrees": [104.5, 105.9, 106.3, 111.1, 113.6, 115.6]}, {"atom": "In1", "bonds_angstrom": {"O77": 1.981, "O103": 2.035, "O185": 2.036, "O124": 2.139}, "bond_angles_degrees": [79.4, 87.7, 104.1, 112.7, 130.9, 140.1]}, {"atom": "O245", "bonds_angstrom": {"Zn54": 1.861, "Ga17": 1.894, "In25": 2.09}, "bond_angles_degrees": [98.2, 127.2, 129.8]}], "end": [{"atom": "H261", "bonds_angstrom": {"O245": 0.991}}, {"atom": "Ga17", "bonds_angstrom": {"O65": 1.873, "O236": 1.899, "O121": 1.974, "Ga16": 2.641, "In1": 3.025}}, {"atom": "Ga16", "bonds_angstrom": {"O123": 1.852, "O260": 1.87, "O118": 1.914, "Ga17": 2.641}, "bond_angles_degrees": [93.5, 98.0, 100.4, 106.4, 110.4, 141.5]}, {"atom": "In1", "bonds_angstrom": {"O77": 1.999, "O185": 2.069, "O103": 2.075, "O124": 2.256, "Ga17": 3.025}}, {"atom": "O245", "bonds_angstrom": {"H261": 0.991, "Zn54": 2.002, "In25": 2.222}, "bond_angles_degrees": [84.6, 97.2, 150.4]}]}, "near_atoms_in_HSE06_angstrom": {"start": {"H261": [0.55, -0.66, 0.55], "O245": [-0.39, 1.77, -0.19], "Ga16": [-0.71, -1.73, 0.69], "Ga17": [0.35, 1.11, 1.42], "O118": [-2.18, -0.9, -0.11], "Zn54": [0.25, 1.66, -1.93], "O65": [-1.36, 1.09, 2.14], "In25": [-2.39, 1.87, 0.42], "O185": [3.22, 0.23, 1.18], "In1": [2.89, -0.15, -0.79], "O234": [-0.83, 0.23, -2.91], "O103": [1.83, 0.59, -2.36], "O123": [-0.18, -3.26, -0.17], "O260": [-1.26, -2.1, 2.4], "In6": [-2.43, -0.92, -2.16], "O236": [1.55, 2.53, 1.57], "O121": [0.99, 0.26, 3.05], "O77": [3.31, -2.07, -0.99], "In9": [-1.48, -0.41, 3.69], "O240": [-3.21, 2.13, -1.54], "In29": [2.99, -0.51, 3.1], "O81": [-0.39, 2.99, -3.32], "Zn59": [1.44, 2.19, 3.61], "In27": [-2.04, 1.79, -3.87], "O96": [2.51, 3.17, -3.38], "O80": [-0.04, 3.26, 4.04], "O207": [-1.57, 1.16, -6.0], "Zn49": [1.99, 5.0, -3.4], "O99": [1.29, 4.05, -6.12]}, "top, those over 0.1 Å from the start": {"H261": [0.0, 0.0, 0.0], "O245": [-0.19, 1.33, -0.21], "Ga16": [-0.61, -1.6, 0.66], "Ga17": [0.62, 1.01, 1.63], "O118": [-2.24, -0.8, -0.11], "O65": [-1.19, 1.06, 2.16], "In25": [-2.3, 1.6, 0.45], "O185": [2.56, 0.29, 1.22], "In1": [2.75, -0.16, -0.79], "O236": [1.49, 2.64, 1.7], "O121": [1.06, 0.33, 3.44], "O240": [-3.17, 2.05, -1.47], "Zn59": [1.49, 2.32, 3.8]}, "end, those over 0.1 Å from the start": {"H261": [-0.65, 0.96, -1.16], "O245": [-0.44, 1.72, -0.56], "Ga16": [-0.58, -1.62, 0.68], "Ga17": [0.45, 0.73, 1.31], "Zn54": [0.8, 2.27, -2.04], "O65": [-1.25, 1.1, 2.01], "O185": [3.43, 0.18, 1.27], "In1": [2.61, -0.18, -0.59], "O234": [-0.93, 0.24, -2.68], "In6": [-2.54, -1.0, -2.12], "O236": [1.47, 2.33, 1.39], "O121": [1.01, 0.18, 3.12], "O240": [-3.3, 2.16, -1.49], "O81": [-0.49, 3.06, -3.34], "Zn59": [1.39, 2.13, 3.46], "In27": [-2.2, 1.85, -3.37], "O96": [2.25, 3.13, -3.19], "O207": [-1.64, 1.08, -6.22], "Zn49": [1.76, 4.99, -3.81], "O99": [1.26, 4.25, -5.79]}}, "other_routes_in_r²SCAN": ["Its top lies 0.02 eV over the given one's."], "run_times": ["r²SCAN relaxation in our DFT code (260 atoms): 135 s on 16 vCPUs (AMD EPYC).", "r²SCAN single point with a search for lower states in our DFT code, 4 runs (260 atoms): 196 to 439 s each on 32 vCPUs (AMD EPYC, Intel Xeon).", "sketches of the reaction's routes from a model of springs: 4 s on 2 vCPUs (AMD EPYC).", "searches for saddles and their ends with a learned potential, and not DFT (260 atoms): 50 s on one shared H100.", "r²SCAN single point in our DFT code, 4 runs (260 atoms): 91 to 280 s each on 16 vCPUs (AMD EPYC, Intel Xeon).", "r²SCAN relaxation of a reaction's end in our DFT code, 8 runs (260 atoms): 165 to 296 s each on 16 vCPUs (AMD EPYC, Intel Xeon).", "r²SCAN elastic band in our DFT code, 2 runs (260 atoms): 753 to 1,368 s each on 32 vCPUs (AMD EPYC, Intel Xeon).", "HSE06 relaxation in our DFT code (260 atoms): 35 s on one H200.", "HSE06 single point with a search for lower states in our DFT code (260 atoms): 1,199 s on 32 vCPUs (AMD EPYC).", "HSE06 relaxation of a reaction's end in our DFT code, 2 runs (260 atoms): 25 to 28 s each on one H200.", "HSE06 elastic band in our DFT code (260 atoms): 150 s on one H200.", "HSE06 single point with a search for lower states in our DFT code, 3 runs (260 atoms): 60 to 68 s each on one H200.", "HISS single point with a search for lower states in our DFT code, 3 runs (260 atoms): 88 to 98 s each on one H200.", "HISS single point with a search for lower states in our DFT code (260 atoms): 1,479 s on 32 vCPUs (AMD EPYC).", "r²SCAN displacements of hydrogen in our DFT code, 3 runs (260 atoms): 236 to 523 s each on 16 vCPUs (AMD EPYC, Intel Xeon)."]}